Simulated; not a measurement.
{"formula": "TiCuZnIn", "space_group": "Pmmm", "property": "orbital make-up of the electronic states", "method": {"name": "r²SCAN, with Löwdin's projections of the states", "program": "our DFT code", "known_error": "In our tests on 61 crystals, our DFT code and VASP agreed within 0.05 eV on a centre and 1 point on a share nine times in ten, but another choice of orbitals often changes a share by 10 to 60% of itself, and typically moves a centre by 0.1 eV, or by 0.3 for an early metal's d and 0.7 for a metal's p."}, "notes": ["Our DFT code projects the states on free atoms' orbitals, made orthogonal by Löwdin's method, and our own script averages over energy, so counts and shares are approximate.", "A shell's centre is the mean energy of the middle 80% of its filled states, over all its element's atoms, and its marks are the means around their 10% and 90% points. Its count includes its share of the bonds, so a formally empty shell has one too.", "In our tests against measurement (in arXiv:1505.05245 and arXiv:2007.11150), r²SCAN put the d states of Zn and Cd 1.6 to 3.2 eV too high.", "Energies are from the Fermi level, and states are counted down to −12 eV, or −17 for Ti 3d, Zn 3d, In 5s and In 5p. A shell may have gaps between its marks, so its centre is a mean and needn't be a level. Weight in a distant band can pull a mark far out, and the centre too.", "Densities of states are of both spins, and are converged to about 5%, except beside narrow peaks and in dips. Those at the Fermi level are averaged over about 0.1 eV, so beside a steep edge they take in its tail.", "The rest of the states lies in shells that aren't named, such as most elements' outer s, or in no orbital, as between the atoms. Most metals' empty p shells aren't projected on, so their neighbours' counts and shares take in part of that weight.", "These states are calculated without spin–orbit coupling, which would split In 5p."], "caution": "The crystal's structure or ground state is in some doubt; see the notes after the results.", "values": {"filled_shells": {"Ti 3d": {"electrons_per_atom": 3.1, "centre_eV": -1.45, "lower_mark_eV": -4.6, "upper_mark_eV": -0.3}, "Cu 3d": {"electrons_per_atom": 9.7, "centre_eV": -3.11, "lower_mark_eV": -3.8, "upper_mark_eV": -2.2}, "Zn 3d": {"electrons_per_atom": 9.9, "centre_eV": -7.48, "lower_mark_eV": -7.7, "upper_mark_eV": -7.3}, "In 5s": {"electrons_per_atom": 1.4, "centre_eV": -6.18, "lower_mark_eV": -8.9, "upper_mark_eV": -1.9}, "In 5p": {"electrons_per_atom": 2.8, "centre_eV": -3.37, "lower_mark_eV": -7.0, "upper_mark_eV": -0.7}}, "states_at_the_fermi_level_per_eV_per_atom": 0.39, "mean_states_per_eV_per_atom_in_ranges_from_the_fermi_level": {"−1.5 to 0 eV": 0.63, "−0.3 to 0 eV": 0.34, "0 to 0.3 eV": 0.64, "0 to 1.5 eV": 0.56}, "shares_at_the_fermi_level_percent": {"Ti 3d": 62, "In 5p": 17, "Cu 3d": 7, "In 5s": 1, "Zn 3d": 1, "the rest": 13}, "states_at_the_fermi_level_per_eV_per_atom_of_its_element": {"Ti 3d": 0.97, "Cu 3d": 0.11, "Zn 3d": 0.008, "In 5s": 0.013, "In 5p": 0.27}}, "structure": {"cell": {"a": 4.011, "b": 3.889, "c": 4.102}, "sites": [["Ti", "1a", 0, 0, 0], ["Cu", "1g", 0, 0.5, 0.5], ["Zn", "1f", 0.5, 0.5, 0], ["In", "1d", 0.5, 0, 0.5]], "relaxed_in": "r²SCAN", "starting_structure": "a calculated one from the Alexandria database"}, "ground_state": {"method": "r²SCAN", "program": "our DFT code", "energy_above_hull_meV_per_atom": 90, "magnetic_order": "antiferromagnetic"}, "notes_on_the_results": {"notes": ["Within 1.5 eV of the Fermi level the density of states, per eV and atom and averaged over about 0.1 eV, is highest (1.16) at the upper end of that range. Within 1.5 eV of the Fermi level it is lowest (0.31) at +1.00 eV.", "The remaining notes are on the crystal's structure and ground state.", "Only some starts reach its moments, and DFT often gives such a metal moments that the real one lacks, so this one's may not be real."]}, "run_times": {"this_property": ["Our DFT code, r²SCAN single point with density of states (8 atoms, 9×9×9 k-mesh, 16×16×16 k-mesh for the density of states, spin-polarised): 51 s on 16 vCPUs (AMD EPYC)."]}}